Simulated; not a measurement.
{"formula": "NaBiPd2F8", "space_group": "I422", "property": "magnetic ground state among collinear orders", "method": {"name": "r²SCAN", "program": "dft", "known_error": "On insulators without a U in our tests, it told rightly whether a magnet has a net moment or is an antiferromagnet in 124 of 135, missed measured ordered moments by 0.4 μB on average, and gave an order to 9 of 22 that really have none. Its competing phases and elements may have used any of our builds. Put on one zero, their energies agreed within 0.13 meV per atom in nine of ten, but about one magnetic run in fifty ended in another state."}, "notes": ["The values leave out spin–orbit coupling.", "Without spin–orbit coupling, the gap in r²SCAN of a compound of Pb, Bi or Po can be far wider than the real one, as it is in PbTe and Bi₂Te₃.", "With spin–orbit coupling a gap in r²SCAN is usually too narrow, so it needn't be nearer the real one than the gap without."], "values": {"magnetic_order": "none", "kind_of_order_is_decided_in_this_method": true, "net_moment_μB_per_formula_unit": 0.0}, "structure": {"cell": {"a": 5.578, "c": 10.611}, "sites": [["Na", "2a", 0, 0, 0], ["Bi", "2b", 0, 0, 0.5], ["Pd", "4d", 0, 0.5, 0.25], ["F", "16k", 0.1718, 0.3196, 0.6158]], "relaxed_in": "r²SCAN", "starting_structure": "a calculated one, made by putting other elements into a structure from the Materials Project or the Crystallography Open Database and relaxing it with the learned potential PET-OMat"}, "ground_state": {"method": "r²SCAN", "program": "dft", "energy_above_hull_meV_per_atom": 16}, "notes_on_the_results": {"notes": ["No moments survive from a start with parallel spins."]}}